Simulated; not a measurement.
{"formula": "Mg3ZrRh4", "space_group": "R-3m", "property": "plasma frequency and Fermi velocity", "method": {"name": "r²SCAN", "program": "The DFT code and BoltzTraP2 26.3.1", "known_error": "In our tests on 28 metals, its plasma frequencies missed the measured ones by 13% in the median and were mostly too high, most of all in the magnets Fe and FeSn, at 1.7 and 2.6 times the measured."}, "notes": ["BoltzTraP2 interpolated the bands from 1248 irreducible k-points. The sums over the Fermi surface are at 300 K, without spin–orbit coupling. The plasma frequency is Drude's, unscreened. All electrons are taken to have one mean free path λ, which isn't calculated. Correlations that make electrons heavier are left out."], "structure": {"cell": {"a": 4.45, "c": 21.649}, "sites": [["Mg", "3a", 0, 0, 0], ["Mg", "6c", 0, 0, 0.2534], ["Zr", "3b", 0, 0, 0.5], ["Rh", "6c", 0, 0, 0.125], ["Rh", "6c", 0, 0, 0.3762]], "relaxed_in": "r²SCAN", "starting_structure": "a calculated one from the Alexandria database"}, "values": {"plasma_frequency_eV": 5.04, "rms_fermi_velocity_1e5_m_per_s": 6.03, "resistivity_times_mean_free_path_1e-16_ohm_m2": 12.1, "lowest_plasma_frequency_eV": 4.77, "highest_plasma_frequency_eV": 5.17, "resistivity_times_mean_free_path_along_best_axis_1e-16_ohm_m2": 11.7, "resistivity_times_mean_free_path_along_worst_axis_1e-16_ohm_m2": 13.1}, "ground_state": {"method": "r²SCAN", "program": "dft", "energy_above_hull_meV_per_atom": 6, "magnetic_order": "none"}, "notes_on_the_results": {"notes": ["The plasma frequency is 5.17 eV in the ab plane and 4.77 along c, with a root mean square of 5.04. On their own k-mesh, these sums have 0.41 states per eV and atom at the Fermi level.", "The resistivity times λ is 11.7 × 10⁻¹⁶ Ω m² in the ab plane and 13.1 along c, with a harmonic mean of 12.1.", "The remaining notes are on the crystal's structure and ground state.", "The crystal lies 6 meV per atom above another structure of this formula, one from OQMD in space group P4/mmm."]}, "run_times": {"this_property": ["r²SCAN single point with band energies, 2 runs (8 atoms, 392 k-points): 13 s (bands at 88 k-points) and 17 s (bands at 169 k-points) on 4 vCPUs (AMD EPYC).", "r²SCAN single point with band energies, 5 runs (8 atoms, 392 k-points): from 9 s (bands at 320 k-points) to 18 s (bands at 1,248 k-points) on 16 vCPUs (AMD EPYC), summing to 58 s.", "BoltzTraP2, band interpolation and Boltzmann transport, 4 runs (8 atoms, 3 bands): from 5 s (512 irreducible k-points) to 9 s (1,248 irreducible k-points) on 4 vCPUs (AMD EPYC), summing to 27 s.", "Together these used 19 vCPU-minutes."]}}